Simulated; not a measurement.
{"formula": "FeCo4Zn", "space_group": "Cmmm", "property": "optical response and colour of a metal", "method": {"name": "r²SCAN", "program": "dft", "known_error": "In our tests on 21 metals, its reflectance near 633 nm missed the measured one by 4 percentage points in the median, but by 19 to 28 in copper, TiN and AuAl₂, and in an earlier test by 38 in VN."}, "notes": ["The spectrum is that of independent particles, without local fields or spin–orbit coupling. The free electrons' damping isn't calculated, but taken as 0.1 eV. The transitions between bands are smeared by 0.1 eV, and their lifetimes, which would smooth peaks and dips, are left out.", "A reflectance is a flat surface's at normal incidence, and the colour is that of its mirror reflection in daylight. They and ε are means over polarisations. The film is free-standing and has that mean ε, and the sunlight is AM1.5G. The sphere is far smaller than the wavelength, and a value for a range is a mean over photon energy. The dip is the lowest clear local minimum from 390 to 750 nm, and its place is only rough.", "These are the figures of the magnetic order that is given, and can change much with that order. The plasma energy and colour can be far off if the moments are false.", "The lowest plasmon is taken as the first energy at which ε₁ rises through zero with an ε₂ under 2, or under 5 if that zero is sharp. The strongest peak of energy loss can lie far higher. Over 8 eV ε₁ often grazes zero, so the plasmon can be many eV wide, and another zero could have counted. Its energy hasn't been tested against measurement.", "The remaining notes are on the crystal's structure and ground state.", "r²SCAN puts the magnetic metals Cr, Fe and Co too low in energy beside many of their compounds, so one that has been made can seem unstable, most of all where that element is among its competing phases.", "r²SCAN can give a metal moments that are too large, or that the real one lacks, and can choose the wrong order."], "caution": "The crystal's structure or ground state is in some doubt; see the notes after the results.", "values": {"unscreened_plasma_energy_of_free_electrons_eV": 6.68, "least_unscreened_plasma_energy_over_polarisations_eV": 6.56, "polarisation_of_plasmon_and_onset": "none, as they are those of the mean ε", "lowest_plasmon_eV": 15.39, "interband_onset_eV": null, "reflectance_percent": {"450 nm": 54, "550 nm": 59, "633 nm": 61, "650 nm": 61}, "permittivity_at_633_nm": {"ε1": -6.3, "ε2": 20}, "dip_in_reflectance": {"wavelength_nm": 460, "reflectance_percent": 53}, "interband_ε2": {"0.5 eV": 44, "0.75 eV": 28, "1 eV": 28, "1.25 eV": 19, "1.5 eV": 19, "2 eV": 19, "3 eV": 16, "5 eV": 4.6}, "plasmonic_quality_−ε1/ε2_at_633_nm": 0.31, "colour_CIELAB": {"L*": 81, "a*": 0, "b*": 4, "C*": 4}, "sunlight_absorbed_by_an_opaque_piece_percent": 33, "daylight_through_a_10_nm_film_percent": 23, "width_of_hyperbolic_range_eV": 0.0, "absorption_of_a_small_sphere_in_water_um2_per_um3": {"400 to 700 nm": 15, "700 to 1350 nm": 5.1}, "mean_interband_ε2_from_800_to_2500_nm": 26}, "structure": {"cell": {"a": 3.987, "b": 8.603, "c": 3.984}, "sites": [["Fe", "2a", 0, 0, 0], ["Co", "4i", 0, 0.3286, 0], ["Co", "4j", 0, 0.175, 0.5], ["Zn", "2c", 0.5, 0, 0.5]], "relaxed_in": "r²SCAN", "starting_structure": "a calculated one from the Alexandria database"}, "ground_state": {"method": "r²SCAN", "program": "dft", "energy_above_hull_meV_per_atom": 41, "magnetic_order": "ferromagnetic"}, "notes_on_the_results": {"notes": ["The free electrons' plasma energy is 6.68 eV (6.6 along a, 6.6 along b and 6.8 along c). The mean ε₁ first rises through zero at 8.18 eV, but with an ε₂ of 3.7 that is too damped to count as a plasmon. With such a loss a zero counts only if its width is under a fifth of its energy, and this one's width is more than that energy. The lowest zero that is sharp, or has little loss, is the plasmon at 15.39 eV.", "The mean ε₂ of the transitions between bands is already over 1 at 0.3 eV, the lowest energy that is looked at, so no onset is given. A clear window, in which it stays under 1 just above the plasmon, is looked for only where the plasmon lies under 5 eV.", "At 633 nm, by axis, ε is −5.7 + 20i along a, −2.0 + 20i along b and −11 + 21i along c. Depending on the polarisation, it reflects 60% along a, 56% along b and 66% along c, a contrast of 11 points by the unrounded values.", "Between 0.5 and 5 eV, a small sphere of it in water absorbs with its most prominent peak at 4.80 eV, where its cross-section for each volume is 105 μm² per μm³ and ε is −2.4 + 4.6i. The sphere's plasmon needs ε₁ near −3.5 and a small ε₂.", "From 5.74 eV to 5.85 eV, ε₁ is negative for one polarisation and positive for another, and that is the widest of several such stretches. But to count as hyperbolic it has to be larger in size than ε₂ in both, and no such range is 0.05 eV wide. Within that stretch it comes nearest at 5.80 eV, where ε is −0.04 + 5.2i along a, −0.60 + 5.0i along b and 0.07 + 5.1i along c.", "The remaining notes are on the crystal's structure and ground state.", "The crystal's relaxation moved far from the starting structure."]}, "run_times": {"this_property": ["r²SCAN single point with independent-particle optics (6 atoms, 1,400 k-points, 700-point k-mesh for the optics, 104 bands, k·p interpolation between the k-points, spin-polarised): 3.7 min on 4 vCPUs (AMD EPYC)."]}}